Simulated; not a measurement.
{"formula": "Cu2PtS4", "space_group": "Imma", "property": "relaxed structure and formation energy", "method": {"name": "r²SCAN", "program": "dft", "known_error": "On compounds other than oxides and halides in our tests, it missed measured formation enthalpies by 0.06 eV per atom and volumes by 1.6% on average. Its competing phases and elements may have used any of our builds. Put on one zero, their energies agreed within 0.13 meV per atom in nine of ten, but about one magnetic run in fifty ended in another state."}, "notes": ["A learned potential took the relaxation's first steps, and DFT finished it. No distortion of lower symmetry was looked for, except any that an order of spins or orbitals brings, so the crystal may be unstable against one.", "The values with spin–orbit coupling rest on a further run, with no atom moved. All the others leave it out.", "The hull is built from a list of measured and predicted phases of these elements, in the same method. Most of those were relaxed by a learned potential and then loosely by DFT, which in a few left the potential's cell as it was.", "In our tests the cohesive energies of 22 transition metals missed by 0.4 eV per atom on average, and a compound carries its elements' errors in proportion.", "The states at the Fermi level are averaged over about 0.1 eV.", "A label such as Cu1 counts that element's sites, in the structure's order.", "The formation energy is relative to fcc Cu, fcc Pt and orthorhombic S₈.", "Our list of phases has no other structure of this formula, so none was compared."], "structure": {"cell": {"a": 6.698, "b": 6.943, "c": 10.33}, "sites": [["Cu", "4c", 0.25, 0.25, 0.25], ["Cu", "4e", 0, 0.25, 0.6518], ["Pt", "4a", 0, 0, 0], ["S", "8h", 0, 0.0228, 0.2296], ["S", "8i", 0.2438, 0.25, -0.0012]], "relaxed_in": "r²SCAN", "before_relaxation": {"source": "a calculated one from the Alexandria database", "space_group": "Imma", "cell": {"a": 6.738, "b": 7.017, "c": 10.391}, "sites": [["Cu", "4c", 0.25, 0.25, 0.25], ["Cu", "4e", 0, 0.25, 0.651], ["Pt", "4a", 0, 0, 0], ["S", "8h", 0, 0.0228, 0.2296], ["S", "8i", 0.2428, 0.25, 0.0006]]}}, "values": {"formation_energy_eV_per_atom": -0.317, "energy_above_hull_meV_per_atom": 43, "cohesive_energy_eV_per_atom": 3.93, "band_gap_eV": 0.0, "states_at_fermi_level_per_eV_per_atom": 0.39, "unenhanced_sommerfeld_coefficient_mJ_per_K2_per_mol_of_atoms": 0.93, "density_g_per_cm3": 6.23, "volume_Å3_per_atom": 17.16, "magnetic_order": "none", "formation_energy_with_spin_orbit_eV_per_atom": -0.319, "band_gap_with_spin_orbit_eV": 0.0, "states_at_fermi_level_with_spin_orbit_per_eV_per_atom": 0.4, "dimensions_of_bonding": 3, "is_polar": false, "nearest_neighbours_Å": {"Cu–S": 2.26, "Pt–S": 2.38}, "neighbours": {"Cu1": "6 S (4 at 2.31 and 2 at 2.60 Å) [CuS₆ octahedron, uneven bonds, angles 84 to 96°]", "Cu2": "4 S (2 at 2.26 and 2 at 2.32 Å) [CuS₄ tetrahedron, angles 96 to 114°]", "Pt": "6 S at 2.38 Å [PtS₆ octahedron, angles 87 to 93°]", "S1": "3 Cu (1 at 2.26 and 2 at 2.31 Å) and 1 Pt at 2.38 Å", "S2": "2 Cu at 2.32 and 2.60 Å and 2 Pt at 2.38 Å"}, "shortest_distances_of_other_pairs_Å": {"Cu–Cu": 3.35, "Pt–Pt": 3.47, "Cu–Pt": 3.53}, "lowest_mixture_of_other_formulas": [{"formula": "CuS", "space_group": "R-3m", "share_of_atoms": 0.571, "formation_energy_eV_per_atom": -0.293, "structure_is_from": "our own calculations"}, {"formula": "PtS2", "space_group": "P-3m1", "share_of_atoms": 0.429, "formation_energy_eV_per_atom": -0.45, "structure_is_from": "the Materials Project"}], "energy_above_that_mixture_meV_per_atom": 43}, "notes_on_the_results": {"notes": ["Through its 6 S, Cu1 shares edges with 2 Cu and 4 Pt, and corners with 6 Cu (Cu–S–Cu 122 to 131°). Through its 4 S, Cu2 shares corners with 6 Cu (Cu–S–Cu 122 to 131°) and 6 Pt. Through its 6 S, Pt shares edges with 4 Cu and 2 Pt, and corners with 6 Cu.", "The CuS in the mixture lies 8 meV per atom below a measured form, which is in space group P6_3/mmc (COD 9009723).", "No lower state came from starting with parallel or opposed spins. The first, coarse run had moments, which died in the relaxation."]}, "run_times": {"relaxation_and_ground_state": ["The learned potential PET-MAD, first guess at the structure, which DFT may not use (14 atoms): 11 s on 4 vCPUs (Intel Xeon).", "r²SCAN single point, 3 runs (14 atoms): from 15 s (144 k-points, light settings) to 45 s (48 k-points, spin-polarised) on 4 vCPUs (Intel Xeon), summing to 78 s.", "r²SCAN single point, 9 runs: from 11 s (14 atoms, 144 k-points, spin-polarised, light settings) to 53 s (28 atoms, 96 k-points, spin-polarised, light settings) on 16 vCPUs, summing to 3.6 min.", "r²SCAN relaxation, 2 runs (14 atoms, 180 k-points, spin-polarised, 7 steps): 14 to 31 s each on 16 vCPUs.", "r²SCAN single point with band energies (14 atoms, 200 k-points, bands at 176 k-points): 27 s on 16 vCPUs (Intel Xeon).", "r²SCAN single point with density of states (14 atoms, 75 k-points, 600-point k-mesh for the density of states): 11 s on 16 vCPUs (Intel Xeon).", "r²SCAN+SOC single point with density of states (14 atoms, 75 k-points, 600-point k-mesh for the density of states): 49 s on 16 vCPUs (Intel Xeon).", "Together these used 98 vCPU-minutes."]}}